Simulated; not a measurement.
{"formula": "Ti11Ir4Zn9", "space_group": "Cmmm", "property": "electric field gradients and quadrupole couplings", "method": {"name": "r²SCAN", "program": "dft", "known_error": "These runs use the DFT code's usual PAW data, as the ground state did."}, "notes": ["The gradients are for atoms at rest. Vzz is the tensor's principal value of largest size. A coupling is the size of eQVzz/h, for the isotope's tabulated quadrupole moment Q (Stone, IAEA, INDC(NDS)-0833, 2021). A site's number counts its element's sites in the structure's order.", "Spin–orbit coupling is left out, which can move the gradients at and beside Ir. In our tests it moved some heavy elements' by next to nothing, and Bi's in Bi₂Se₃ by over half.", "The gradients are those of the magnetic state, whose order, uneven filling of the orbitals or slight distortion can give a site a gradient or an asymmetry that the structure's symmetry forbids. Where it makes a site's atoms differ, the largest is given. An NQR line leaves out the hyperfine field of that order, which would split it.", "The remaining notes are on the crystal's structure and ground state.", "r²SCAN can give a metal moments that are too large, or that the real one lacks, and can choose the wrong order."], "caution": "Some of these results are doubtful; see the notes after them.", "values": {"sites": {"Ti1": {"Vzz_1e21_V_per_m2": -2.5, "asymmetry": 0.2, "isotope": "49Ti", "quadrupole_coupling_size_MHz": 14.9, "highest_NQR_line_MHz": 3.19}, "Ti2": {"Vzz_1e21_V_per_m2": 6.49, "asymmetry": 0.29, "isotope": "49Ti", "quadrupole_coupling_size_MHz": 38.8, "highest_NQR_line_MHz": 8.24}, "Ti3": {"Vzz_1e21_V_per_m2": -1.6, "asymmetry": 0.42, "isotope": "49Ti", "quadrupole_coupling_size_MHz": 9.58, "highest_NQR_line_MHz": 2.02}, "Ti4": {"Vzz_1e21_V_per_m2": 6.69, "asymmetry": 0.17, "isotope": "49Ti", "quadrupole_coupling_size_MHz": 39.9, "highest_NQR_line_MHz": 8.54}, "Ti5": {"Vzz_1e21_V_per_m2": -3.01, "asymmetry": 0.65, "isotope": "49Ti", "quadrupole_coupling_size_MHz": 18.0, "highest_NQR_line_MHz": 3.68}, "Ir": {"Vzz_1e21_V_per_m2": -19.5, "asymmetry": 0.43, "Vzz_axis": "at 84° to its shortest bond (to Ti)", "isotope": "191Ir", "quadrupole_coupling_size_MHz": 385, "highest_NQR_line_MHz": 198}, "Zn1": {"Vzz_1e21_V_per_m2": 5.6, "asymmetry": 0.17, "isotope": "67Zn", "quadrupole_coupling_size_MHz": 16.5, "highest_NQR_line_MHz": 4.93}, "Zn2": {"Vzz_1e21_V_per_m2": -2.99, "asymmetry": 0.97, "isotope": "67Zn", "quadrupole_coupling_size_MHz": 8.81, "highest_NQR_line_MHz": 2.34}, "Zn3": {"Vzz_1e21_V_per_m2": -3.38, "asymmetry": 0.49, "isotope": "67Zn", "quadrupole_coupling_size_MHz": 9.98, "highest_NQR_line_MHz": 2.87}}}, "structure": {"cell": {"a": 12.93, "b": 19.501, "c": 2.972}, "sites": [["Ti", "2a", 0, 0, 0], ["Ti", "4g", 0.2947, 0, 0], ["Ti", "4i", 0, 0.158, 0], ["Ti", "4i", 0, 0.3653, 0], ["Ti", "8p", 0.2307, 0.1757, 0], ["Ir", "8q", 0.1569, 0.3967, 0.5], ["Zn", "2c", 0.5, 0, 0.5], ["Zn", "8q", 0.1029, 0.2613, 0.5], ["Zn", "8q", 0.1391, 0.071, 0.5]], "relaxed_in": "r²SCAN", "starting_structure": "a calculated one from the Alexandria database"}, "ground_state": {"method": "r²SCAN", "program": "dft", "energy_above_hull_meV_per_atom": 45, "magnetic_order": "ferromagnetic"}, "notes_on_the_results": {"notes": ["By Löwdin's projections in the DFT code, Ir's d orbitals hold 8.05 electrons, and dxy + dx²−y² − (dxz + dyz)/2 − dz² is −0.07, with z along the axis of Vzz. These counts move charge from anions to cations, so they compare only between sites with like neighbours, and to about 0.03 electron. A positive imbalance makes Vzz more positive, but uneven p orbitals, which aren't counted, often outweigh it.", "The gradient at Ir is less sure than the known error says.", "At Ti1, Ti2, Ti3, Ti4, Ti5, Zn1, Zn2 and Zn3, a coarser mesh of k-points may change the gradient by up to a quarter, or by 0.04 × 10²¹ V/m² where it is small.", "Where the asymmetry is near 1, Vzz's sign and axis say little."]}, "run_times": {"this_property": ["r²SCAN single point with electric field gradients (24 atoms, 550 k-points, spin-polarised): 13 min on 16 vCPUs (Intel Xeon).", "r²SCAN single point with electric field gradients on a coarser k-mesh as a check (24 atoms, 240 k-points, spin-polarised): 2.7 min on 16 vCPUs (Intel Xeon).", "r²SCAN single point (24 atoms, 384 k-points, spin-polarised): 5.0 min on 16 vCPUs (Intel Xeon).", "Together these used 5.5 vCPU-hours."]}}